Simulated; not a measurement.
{"formula": "CaBiMnO5", "space_group": "P2_1/c", "property": "orbital make-up of the electronic states", "method": {"name": "r²SCAN+U (U = 1.7 eV on Mn), with Löwdin's projections of the states", "program": "our DFT code", "known_error": "In our tests on eleven compounds of Cr to Ni, VASP's U, which acts on other orbitals than our DFT code's, gave the d states 1 to 9 points more of the valence edge, in one made the lowest empty state another band's, and moved the d states' centre up by up to 0.4 eV and the anion's p down by up to 0.6 in the five where those were compared, while another choice of orbitals often changes a share by 10 to 60% of itself."}, "notes": ["Our DFT code projects the states on free atoms' orbitals, made orthogonal by Löwdin's method, and our own script averages over energy, so counts and shares are approximate.", "A shell's centre is the mean energy of the middle 80% of its filled states, over all its element's atoms, and its marks are the means around their 10% and 90% points. Its count includes its share of the bonds, so a formally empty shell has one too.", "What a shell has below the lowest energy that is counted, as in the 2s bands of N, O and F, is left out, so its count can be short.", "Energies are from the valence-band top, and states are counted down to −12 eV, or −17 for Bi 6s. A shell may have gaps between its marks, so its centre is a mean and needn't be a level. Weight in a distant band can pull a mark far out, and the centre too.", "The U lowers the filled states of the shell that it acts on and raises the empty ones, so these figures depend on its size.", "The shares of the highest filled and the lowest empty state are means over any states that are degenerate with them. Those within 0.3 eV can differ, since a flatter band nearby can outweigh that state.", "The rest of the states lies in shells that aren't named, such as most elements' outer s, or in no orbital, as between the atoms. Most metals' empty p shells aren't projected on, so their neighbours' counts and shares take in part of that weight.", "The empty d shell of Ca is projected on for the shares, and not for the counts.", "The d shell of Ca is wide enough to take in part of the neighbours' states, so its weight in the filled states can be too high.", "These states are calculated without spin–orbit coupling, which would split Bi 6p.", "The remaining notes are on the crystal's structure and ground state.", "In our tests on oxides, the gap in r²SCAN with a U missed measured ones by 0.5 eV on average, and was about as often too wide as too narrow.", "r²SCAN+U can choose the wrong magnetic order, or give one to a crystal that really has none."], "caution": "The crystal's structure or ground state is in some doubt; see the notes after the results.", "values": {"filled_shells": {"Bi 6s": {"electrons_per_atom": 1.7, "centre_eV": -8.68, "lower_mark_eV": -10.2, "upper_mark_eV": -1.8}, "Bi 6p": {"electrons_per_atom": 1.3, "centre_eV": -3.94, "lower_mark_eV": -5.6, "upper_mark_eV": -1.5}, "Mn 3d": {"electrons_per_atom": 4.8, "centre_eV": -4.6, "lower_mark_eV": -6.0, "upper_mark_eV": -1.1}, "O 2p": {"electrons_per_atom": 5.0, "centre_eV": -3.14, "lower_mark_eV": -5.3, "upper_mark_eV": -1.4}}, "shares_within_0.3_eV_of_the_valence_band_top_percent": {"O 2p": 63, "Mn 3d": 25, "Bi 6s": 5, "Bi 6p": 3, "Ca 3d": 2, "the rest": 2}, "shares_within_0.3_eV_of_the_conduction_band_bottom_percent": {"Mn 3d": 50, "O 2p": 36, "Bi 6p": 5, "Ca 3d": 2, "the rest": 7}, "shares_of_the_highest_filled_state_percent": {"O 2p": 63, "Mn 3d": 22, "Bi 6s": 8, "Bi 6p": 4, "Ca 3d": 1, "the rest": 3}, "shares_of_the_lowest_empty_state_percent": {"Mn 3d": 52, "O 2p": 32, "Bi 6p": 5, "Ca 3d": 3, "the rest": 7}, "other_spins_edge_below_the_valence_band_top_eV": 1.02, "other_spins_edge_above_the_conduction_band_bottom_eV": 0.82, "top_and_bottom_have_opposite_spins": false}, "structure": {"cell": {"a": 5.676, "b": 11.724, "c": 8.02, "beta": 109.59}, "sites": [["Ca", "4e", 0.0498, 0.0921, 0.1915], ["Bi", "4e", 0.461, 0.0956, 0.8306], ["Mn", "4e", 0.3275, 0.6453, 0.0208], ["O", "4e", 0.193, 0.7245, 0.5064], ["O", "4e", 0.2588, 0.5632, 0.1742], ["O", "4e", 0.272, 0.0222, 0.0133], ["O", "4e", 0.2478, 0.5779, 0.8236], ["O", "4e", 0.3681, 0.1782, 0.4151]], "relaxed_in": "r²SCAN+U (U = 1.7 eV on Mn)", "starting_structure": "a calculated one from the Materials Project"}, "ground_state": {"method": "r²SCAN+U", "program": "our DFT code", "energy_above_hull_meV_per_atom": 112, "magnetic_order": "ferromagnetic", "kind_of_order_is_decided_in_this_method": false}, "notes_on_the_results": {"notes": ["The remaining notes are on the crystal's structure and ground state.", "The magnetic order is undecided, since the lowest states are too close to rank with confidence.", "The electrons with a U may settle in several states, and this is the lowest that a search found in this cell."]}, "run_times": {"this_property": ["Our DFT code, r²SCAN+U single point with density of states, 2 runs (32 atoms, 60 k-points, 440-point k-mesh for the density of states, spin-polarised): 11 to 12 min each on 16 vCPUs.", "Of these, the runs added for the analysis of the shells (methods run: r²SCAN+U) used 2.9 vCPU-hours.", "Of these, the runs added for the analysis of the band edges (methods run: r²SCAN+U) used 3.1 vCPU-hours.", "A calculation may also rest on runs that weren't added for it."]}}